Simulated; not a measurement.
{"formula": "W", "space_group": "Pm-3n", "property": "surface energy and work function", "of": {"face": "(1 0 0)", "termination": "half a plane of W, with 3 W at 1.26 Å beneath it as cut"}, "method": {"name": "r²SCAN on a slab", "program": "dft", "known_error": "In our r²SCAN tests, work functions were 0.2 eV too low on average and up to 0.7 (37 faces of 16 crystals), and five elements' mean surface energies within 21% of measurement; compounds' are untested."}, "notes": ["The surface stress is rough: in our test on one face of a metal, it went from 0.8 to 1.9 N/m with the mesh and the thickness.", "The cut leaves half of one plane on each side, and a face that ends in a whole plane can have very different values.", "The cut breaks 58.7 W–W (2.53 to 3.10 Å) bonds per nm², for the two new faces together.", "The slab is bare and stoichiometric. A learned potential (PET-OMat) chose its cut and starting positions, from which r²SCAN relaxed it. A reconstruction may have been missed, and no other thickness was tried.", "The values leave out spin–orbit coupling.", "The remaining notes are on the crystal's structure and ground state.", "A real form can lie above another if it is made at high pressure or temperature. DFT can also misrank two forms, as r²SCAN puts rutile above anatase, and hcp Co above bcc."], "structure": {"cell": {"a": 5.054}, "sites": [["W", "2a", 0, 0, 0], ["W", "6c", 0.25, 0, 0.5]], "relaxed_in": "r²SCAN", "starting_structure": "a calculated one from the Open Quantum Materials Database", "slab": {"atoms": 48, "thickness_A": 15.2, "surface_cell": {"a": 7.15, "b": 7.15, "gamma": 90.0}}}, "values": {"surface_energy_J_per_m2": 3.65, "work_function_eV": 4.57, "tensile_surface_stress_averaged_over_directions_N_per_m": 3.5, "outer_atoms_move_out_from_slab_middle_A": {"W": -0.2}}, "measured": ["Measured on W (Im-3m): mean surface energy 2.8 J/m² (solid-vapor surface).", "Measured on W (Im-3m): mean surface energy 2.8 J/m² (crystal-vapor).", "Measured on W (Im-3m): mean surface energy 3 J/m².", "Measured on W (Im-3m): work function 4.5 eV ((100) face).", "Measured on W (Im-3m): work function 4.52 eV (single crystal, (100) face, from Richardson plot, thermionic emission).", "Measured on W (bcc, Im-3m): work function 4.52 eV (single crystal, (100) face)."], "ground_state": {"method": "r²SCAN", "program": "dft", "energy_above_hull_meV_per_atom": 111, "magnetic_order": "none"}, "notes_on_the_results": {"notes": ["Another cut of this face gives 3.61 J/m², as the mean of its two sides.", "The remaining notes are on the crystal's structure and ground state.", "The crystal lies 111 meV per atom above another structure of this formula, a measured one (COD 9006486) in space group Im-3m."]}, "run_times": {"this_property": ["The learned potential PET-OMat, first guess at the structure, which DFT may not use (8 atoms): 8 s on 4 vCPUs (AMD EPYC).", "The learned potential PET-OMat, screening and relaxations of candidate slabs, 3 runs (at most 112 atoms): from 33 s (1 face) to 1.8 min (8 faces) on 16 vCPUs (Intel Xeon), summing to 3.1 min.", "r²SCAN relaxation in a fixed cell, 6 runs (cell with vacuum): from 4.2 min (24 atoms, 64 k-points, 5 steps) to 26 min (64 atoms, 18 k-points, 7 steps) on 16 vCPUs (AMD EPYC), summing to 64 min.", "r²SCAN single point, 9 runs: from 27 s (16 atoms, 832 k-points) to 3.6 min (64 atoms, 40 k-points, cell with vacuum) on 16 vCPUs, summing to 14 min.", "r²SCAN single point, 3 runs (8 atoms): from 14 s (1,573 k-points) to 54 s (1,672 k-points) on 4 vCPUs (AMD EPYC), summing to 1.8 min.", "Together these used 22 vCPU-hours.", "These runs were for 6 cuts of its faces together."]}}